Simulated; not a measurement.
{"formula": "ZnP2", "space_group": "P4_32_12", "property": "point defect", "of": {"defect": "Ge on P's site", "site": ["P", "8b", 0.1808, 0.6967, 0.441]}, "method": {"name": "DD-RSH-CAM supercell at one k-point, with the atoms held where r²SCAN left them after a search in PBEsol, and corrected for its size", "program": "VASP 6.6.1, with our DFT code for the band gap and the permittivities, and pydefect 0.10.1 for the correction", "known_error": "Four deep acceptors' levels were 0.4 to 1.2 eV deeper than measured."}, "notes": ["Only the nearest neighbours are listed, so longer bonds may be left out.", "The remaining notes are on the crystal's structure and ground state.", "The gap in r²SCAN is typically 20 to 30% too narrow, by our tests."], "caution": "Some of these results are doubtful; see the notes after them.", "values": {"host_band_gap_eV": 2.15, "stable_charges": [1, 0, -1], "transition_levels": [{"charges": "+1/0", "above_valence_band_eV": 0.35, "below_conduction_band_eV": 1.81}, {"charges": "0/-1", "above_valence_band_eV": 0.91, "below_conduction_band_eV": 1.25}]}, "structure": {"cell": {"a": 5.059, "c": 18.432}, "sites": [["Zn", "8b", 0.1374, 0.3457, 0.1991], ["P", "8b", 0.0087, 0.0178, 0.374], ["P", "8b", 0.1808, 0.6967, 0.441]], "relaxed_in": "r²SCAN", "starting_structure": "a measured one from the Crystallography Open Database"}, "ground_state": {"method": "r²SCAN", "program": "our DFT code", "energy_above_hull_meV_per_atom": 0, "magnetic_order": "none"}, "notes_on_the_results": {"notes": ["Charges from +1 to −1 were calculated, in a supercell of 96 atoms whose images lie 10.1 Å apart. There, at one mean-value k-point, away from Γ, VASP relaxed seven defect structures with PBEsol, and then, with r²SCAN, the best at each charge that the defect held. A relaxation stops, often at its first step in the second functional, once it is predicted to gain under 4 meV more in the first or 8 meV in the second, and that gain is counted. One that runs out of steps may have up to 50 meV left. The size correction (after Kumagai and Oba) uses a static permittivity of 9.5 to 10.2 by axis. Of two sites it is on the one that is lowest at a charge of −1, by 0.07 eV in PBEsol. Its other charges were started only there, and on another site its levels may differ.", "VASP then ran DD-RSH-CAM on three of the defect's structures and on the perfect cell, with the atoms held. Those are the states that were stable in r²SCAN or might become so, and the hybrid hasn't tested any other charge. The valence-band top is the perfect cell's highest level, moved by r²SCAN's step from its k-point to the true top, and the gap of 2.2 eV is DD-RSH-CAM's by our DFT code. DD-RSH-CAM's share of exact exchange falls from 100% at short range to 11% at long range, which is the inverse of the crystal's electronic permittivity, and is half way between at 0.4 Å.", "As the Fermi level rises through the gap, the defect's charge goes from +1 to 0, then −1. (+1/0) lies 0.35 eV above the valence-band top and 1.81 eV below the conduction-band bottom. (0/−1) lies 0.91 eV above the valence-band top and 1.25 eV below the conduction-band bottom.", "Counting from the valence-band top, the study from r²SCAN's energies, in HSE06's gap of 2.1 eV, has (+1/0) at 0.35 eV; (0/−1) at 0.87 eV. That puts (+1/0) 1.80 eV and (0/−1) 1.28 eV below HSE06's conduction-band bottom.", "At a charge of −1, it has 2 P at 2.31 to 2.34 Å and 2 Zn at 2.37 to 2.41 Å, where P had 2 P at 2.17 to 2.22 Å and 2 Zn at 2.35 to 2.40 Å. At a charge of 0, with one unpaired electron and 39% of the atoms' spin on one Ge, it has 2 P at 2.32 Å and 2 Zn at 2.48 Å, where P had 2 P at 2.17 to 2.22 Å and 2 Zn at 2.35 to 2.40 Å. At a charge of +1, it has 2 P at 2.31 Å and 2 Zn at 2.48 to 2.65 Å, where P had 2 P at 2.17 to 2.22 Å and 2 Zn at 2.35 to 2.40 Å.", "At a charge of +1, DD-RSH-CAM leaves a force of 0.7 eV/Å, net of any in the perfect cell, on an atom, so that state might gain up to some tenths of an eV by relaxing."]}, "run_times": {"this_property": ["Our DFT code, r²SCAN DFPT permittivity and Born charges with their ground state (24 atoms, 32 k-points, further k-points of its own for the field's response): 58 s on 16 vCPUs (AMD EPYC).", "Our DFT code, RPA@r²SCAN dielectric matrix at one q-point with its ground state (24 atoms, 4 k-points, 1,968 empty bands, 150 eV screening cutoff): 2.4 min on 16 vCPUs (AMD EPYC).", "Our DFT code, DD-RSH-CAM single point (24 atoms, 36 k-points): 3.0 min on 16 vCPUs (AMD EPYC).", "Our DFT code, DD-RSH-CAM's screened stand-in single point with band energies (24 atoms, 36 k-points, bands at 1 k-point): 3.3 min on 16 vCPUs (AMD EPYC).", "Our DFT code, r²SCAN single point (24 atoms, 32 k-points): 16 s on 4 vCPUs (AMD EPYC).", "Our DFT code, HSE06 single point with band energies (24 atoms, 36 k-points, bands at 1 k-point): 2.8 min on 16 vCPUs (AMD EPYC).", "Our DFT code, r²SCAN single point with band energies (24 atoms, 36 k-points, bands at 4 k-points): 17 s on 4 vCPUs (AMD EPYC).", "Our DFT code, r²SCAN DFPT Γ-point phonons, permittivity and Born charges with their ground state (24 atoms, 32 k-points, further k-points of its own for the field's response): 2.4 min on 16 vCPUs (AMD EPYC).", "pydefect, finite-size charge corrections, 9 runs: 2 to 3 s each on 4 vCPUs, summing to 21 s.", "Its runs, timed or not, include those on the perfect crystal, and the semilocal search for the defect's structures."]}}